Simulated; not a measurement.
{"material": "amorphous SiO₂/largely crystalline HfO₂ with an oxide layer of 75% U and 25% Be", "family": "dipole layers between amorphous silica and largely crystalline hafnia", "design": {"dopant": "Be", "codopant": "U", "share": 75}, "added_cations_1e14_per_cm2": {"Be": 1.81, "U": 5.44}, "method": "Learned potentials made this structure. NEP89 quenched the two films, and PET-MAD relaxed them, and then, with every mass set to 25 u, melted the middle of the stack at 5000 K, held it at 3200 K for 4.5 ps, cooled it to 1400 K in 9 ps and then to 100 K, and relaxed it. r²SCAN at 500 eV (PAW, Γ point, dipole correction) then relaxed it for up to 12 steps, towards 0.12 eV/Å. Atoms tagged 0 stayed where the potentials put them, and those tagged 2 moved as one body. The undoped stacks' and crystalline oxides' values were calculated beforehand in the DFT code, with the same PAW files. A threshold shift is the vacuum step of a blank, which is the same stack with a layer of HfO₂, less this stack's.", "check_against_measurements": "This method missed its check: for six elements, differences between mean shifts were 0.32 V off, where 0.25 was allowed and predicting no change gives 0.44. That supports a large change's direction, and not its size. The other quantities are unchecked. No measured shift was compared for Be. No measured shift was compared for U.", "limits": "There is no silicon channel, gate metal or fixed charge, and the layer was put at the interface by hand. The potentials have no explicit long-range electrostatics. PET-MAD's energies favour large dipoles more than r²SCAN's do, so it probably exaggerates differences between layers. The slab's free faces can set its gap. The melt's height is fixed by an assumed volume for each oxide, which the added thickness mostly repeats.", "note": "This is one small glass. Its step scatters from glass to glass by 0.6 to 1.2 V, depending on the layer, so only the mean of many is a prediction. A state's shares are as the DFT code divides it among the atoms, and another division would give other shares.", "zero_of_the_shifts": "The blank only adds HfO₂ to HfO₂, which should shift nothing, yet its vacuum step lies 0.26 ± 0.05 V from that of the stack with no layer, for an unknown cause. So the zero of these shifts is unsure by about that much, and those from the blank were mostly more negative than the measured ones. This layer's mean shift is negative from the blank and positive from the stack with no layer, so the calculation doesn't show which way it moves a threshold.", "threshold_shift_of_all_cells_V": {"mean": -0.044, "standard_error": 0.062, "cells": 123, "mean_from_the_stack_with_no_layer": 0.228}, "r2SCAN": {"vacuum_step_hafnia_less_silica_eV": -1.704, "slab_gap_eV": 1.827, "highest_filled_state_shares": {"Si": 0.02, "O": 0.85, "Hf": 0.01, "U": 0.11, "Be": 0.01}, "lowest_empty_state_shares": {"Si": 0.0, "O": 0.09, "Hf": 0.0, "U": 0.91, "Be": 0.0}, "threshold_shift_V": 0.164, "largest_force_left_eV_per_angstrom": 1.647, "dopants": {"Be": {"effective_coordination_number": 3.38, "oxygen_bond_angstrom": 1.603, "share_of_its_oxygens_on_Si": 0.29, "share_of_its_oxygens_on_Hf": 0.57}, "U": {"effective_coordination_number": 3.87, "oxygen_bond_angstrom": 1.96, "share_of_its_oxygens_on_Si": 0.28, "share_of_its_oxygens_on_Hf": 0.36}}, "Si_O_Si_bridges": 42, "oxygens_on_one_Si": 12, "O_O_bonds": 0}, "structure_from_the_learned_potentials": {"cell_angstrom": [10.5, 10.5, 31.0], "elements": "Si O Si O O O O Si Si Si O Si Si O O O O O Si O O O Si Si O O Si O O Si Si O Si O O O O O Si O O Si O O O O O Si Si O O O O Si Si O O O O O O Si Si O O O O Si O Si O O O Hf Hf O Hf Hf O Hf Hf O O O O O O O O O Hf Hf Hf O O O O O O O Hf Hf Hf Hf O O O O Hf O O O Hf O O Hf O O O O O Hf O O O O O Hf O O O O Hf O Hf Hf Hf Hf O O O O O Hf O U O O O O O O U O Be Be O O O O U O U O O U O O U O O O", "tags": "1111100100001101100111010101011000010011100001010010110000011100101110112221112112112111112221111212111212121111121222121121221211121111121112211111111111111111111111111111", "positions_angstrom": [[6.375, 6.864, 10.035], [9.692, 7.308, 13.083], [2.204, 0.818, 12.049], [3.468, 1.742, 12.453], [7.245, 0.294, 10.297], [4.228, 0.771, 6.432], [3.615, 0.023, 8.787], [0.137, 5.165, 10.032], [8.544, 1.323, 6.548], [1.654, 8.799, 7.053], [7.317, 7.693, 6.53], [6.32, 3.353, 6.585], [0.572, 6.452, 12.895], [7.111, 3.267, 10.441], [10.498, 6.438, 8.974], [6.983, 5.876, 11.164], [9.158, 4.542, 10.089], [3.289, 8.769, 6.884], [4.272, 9.977, 7.402], [6.504, 8.412, 10.381], [7.667, 9.09, 12.475], [5.397, 10.36, 12.102], [1.027, 1.058, 6.264], [5.78, 2.971, 9.611], [3.034, 5.487, 8.449], [8.274, 4.208, 12.612], [7.544, 6.204, 7.172], [0.411, 5.647, 11.517], [8.376, 9.32, 8.413], [5.004, 1.501, 11.987], [7.886, 4.522, 11.071], [3.107, 3.1, 7.559], [0.102, 6.146, 7.394], [7.594, 2.522, 6.0], [7.888, 10.376, 6.133], [5.464, 1.932, 20.451], [9.104, 5.886, 6.865], [1.35, 9.315, 8.594], [9.89, 0.634, 12.121], [9.706, 0.238, 10.52], [3.252, 6.328, 17.867], [2.081, 4.222, 8.094], [1.308, 1.248, 7.869], [0.946, 4.78, 7.086], [2.177, 1.953, 5.486], [9.932, 9.898, 13.194], [8.712, 1.345, 8.193], [6.688, 9.668, 11.335], [7.343, 9.203, 7.133], [6.665, 4.953, 6.592], [6.396, 5.988, 13.931], [1.139, 9.95, 6.006], [5.022, 1.794, 10.396], [3.896, 5.519, 9.808], [8.544, 0.18, 9.317], [5.803, 9.532, 7.524], [6.145, 2.661, 8.063], [0.892, 7.412, 6.744], [7.179, 6.339, 8.751], [0.765, 5.39, 14.115], [1.189, 4.021, 9.473], [8.896, 8.663, 13.446], [2.012, 0.276, 8.981], [4.918, 3.121, 5.748], [0.762, 1.409, 12.502], [10.025, 1.533, 5.904], [1.934, 0.801, 10.455], [4.702, 5.736, 18.059], [4.868, 4.259, 9.683], [3.613, 2.255, 6.258], [4.809, 6.833, 9.707], [8.672, 1.602, 12.614], [1.958, 9.765, 23.666], [8.964, 8.094, 24.796], [0.225, 5.657, 23.187], [0.255, 6.421, 21.283], [8.989, 2.81, 22.642], [2.039, 7.803, 17.334], [8.974, 4.668, 23.693], [8.973, 2.925, 18.913], [5.348, 7.776, 20.949], [7.215, 6.849, 24.924], [9.069, 2.079, 20.744], [7.145, 1.142, 22.352], [5.462, 1.702, 24.37], [2.516, 9.872, 12.666], [7.113, 8.888, 21.404], [8.968, 0.512, 16.234], [0.21, 3.78, 22.231], [8.99, 10.035, 20.146], [3.705, 0.366, 24.203], [7.206, 0.366, 24.214], [5.462, 8.102, 24.789], [1.285, 9.897, 16.821], [1.213, 7.317, 19.208], [7.05, 9.107, 17.62], [5.667, 8.343, 15.268], [3.717, 9.288, 25.506], [6.857, 3.183, 15.504], [8.965, 1.698, 24.386], [0.231, 0.542, 20.466], [3.36, 0.286, 16.975], [3.772, 0.299, 20.452], [3.725, 5.66, 23.186], [3.697, 6.429, 21.249], [1.964, 1.702, 24.368], [4.429, 4.188, 18.71], [1.953, 7.195, 22.989], [5.718, 2.423, 18.486], [3.734, 3.729, 22.124], [0.293, 1.239, 22.41], [6.883, 0.538, 14.586], [1.949, 2.819, 22.616], [5.475, 4.674, 23.683], [7.851, 6.533, 17.238], [0.204, 0.364, 24.213], [5.455, 7.194, 22.983], [3.714, 6.847, 24.926], [9.536, 4.853, 19.377], [0.21, 9.284, 25.514], [5.346, 1.016, 17.034], [7.163, 0.307, 20.475], [7.204, 9.287, 25.514], [4.389, 7.469, 12.656], [1.974, 4.672, 23.684], [0.215, 6.843, 24.933], [7.217, 3.714, 22.176], [7.23, 5.658, 23.186], [1.814, 2.369, 20.574], [7.128, 3.94, 18.737], [3.108, 5.539, 11.175], [5.464, 9.767, 23.654], [2.562, 3.383, 19.021], [2.004, 1.782, 16.256], [7.693, 5.865, 19.234], [9.022, 8.214, 21.21], [5.472, 2.767, 22.563], [1.961, 8.097, 24.794], [1.914, 7.313, 12.806], [7.181, 6.273, 21.185], [3.713, 8.942, 21.366], [8.968, 7.191, 22.988], [8.958, 9.761, 23.668], [1.905, 7.951, 21.014], [10.267, 2.798, 14.842], [7.788, 2.764, 14.0], [3.718, 1.158, 22.314], [5.636, 6.609, 19.128], [3.846, 10.404, 15.065], [9.511, 3.182, 17.041], [0.305, 9.097, 21.552], [2.774, 7.902, 15.412], [7.068, 6.414, 15.513], [5.486, 5.512, 16.686], [10.418, 6.33, 19.696], [3.109, 6.675, 12.119], [0.484, 6.392, 16.661], [1.468, 3.968, 17.617], [5.984, 2.395, 12.888], [9.093, 7.295, 19.482], [0.078, 4.634, 15.904], [3.504, 9.12, 17.931], [6.849, 9.996, 16.093], [0.015, 1.432, 18.612], [8.716, 5.027, 15.135], [0.213, 1.165, 16.353], [3.528, 1.647, 18.635], [7.446, 1.402, 18.7], [3.846, 8.778, 13.94], [8.302, 8.476, 14.944], [1.955, 10.109, 19.994], [5.457, 9.861, 19.886]]}, "structure_after_r2SCAN": {"cell_angstrom": [10.5, 10.5, 31.0], "elements": "Si O Si O O O O Si Si Si O Si Si O O O O O Si O O O Si Si O O Si O O Si Si O Si O O O O O Si O O Si O O O O O Si Si O O O O Si Si O O O O O O Si Si O O O O Si O Si O O O Hf Hf O Hf Hf O Hf Hf O O O O O O O O O Hf Hf Hf O O O O O O O Hf Hf Hf Hf O O O O Hf O O O Hf O O Hf O O O O O Hf O O O O O Hf O O O O Hf O Hf Hf Hf Hf O O O O O Hf O U O O O O O O U O Be Be O O O O U O U O O U O O U O O O", "tags": "1111100100001101100111010101011000010011100001010010110000011100101110112221112112112111112221111212111212121111121222121121221211121111121112211111111111111111111111111111", "positions_angstrom": [[6.373, 6.899, 10.015], [9.616, 7.422, 13.128], [2.067, 0.845, 12.048], [3.354, 1.741, 12.421], [7.213, 0.344, 10.243], [4.228, 0.771, 6.432], [3.615, 0.023, 8.787], [0.138, 5.199, 10.061], [8.544, 1.323, 6.548], [1.654, 8.799, 7.053], [7.317, 7.693, 6.53], [6.32, 3.353, 6.585], [0.42, 6.452, 12.997], [7.093, 3.295, 10.423], [10.498, 6.438, 8.974], [6.97, 5.927, 11.172], [9.165, 4.569, 10.152], [3.289, 8.769, 6.884], [4.272, 9.977, 7.402], [6.517, 8.448, 10.332], [7.576, 9.153, 12.44], [5.326, 10.431, 11.978], [1.027, 1.058, 6.264], [5.756, 3.024, 9.591], [3.034, 5.487, 8.449], [8.212, 4.226, 12.617], [7.544, 6.204, 7.172], [0.387, 5.761, 11.547], [8.376, 9.32, 8.413], [4.874, 1.522, 11.893], [7.847, 4.554, 11.068], [3.107, 3.1, 7.559], [0.102, 6.146, 7.394], [7.594, 2.522, 6.0], [7.888, 10.376, 6.133], [5.057, 2.222, 20.557], [9.104, 5.886, 6.865], [1.35, 9.315, 8.594], [9.764, 0.625, 12.147], [9.663, 0.177, 10.559], [2.771, 6.64, 17.769], [2.081, 4.222, 8.094], [1.308, 1.248, 7.869], [0.946, 4.78, 7.086], [2.177, 1.953, 5.486], [9.748, 9.98, 13.321], [8.712, 1.345, 8.193], [6.622, 9.725, 11.27], [7.343, 9.203, 7.133], [6.665, 4.953, 6.592], [5.869, 5.94, 13.948], [1.139, 9.95, 6.006], [4.916, 1.871, 10.323], [3.899, 5.587, 9.792], [8.544, 0.18, 9.317], [5.803, 9.532, 7.524], [6.145, 2.661, 8.063], [0.892, 7.412, 6.744], [7.179, 6.339, 8.751], [0.48, 5.423, 14.247], [1.192, 4.055, 9.5], [8.71, 8.719, 13.504], [2.012, 0.276, 8.981], [4.918, 3.121, 5.748], [0.62, 1.445, 12.486], [10.025, 1.533, 5.904], [1.875, 0.787, 10.456], [4.111, 5.87, 18.096], [4.896, 4.347, 9.701], [3.613, 2.255, 6.258], [4.808, 6.898, 9.67], [8.492, 1.578, 12.532], [1.524, 10.135, 23.723], [8.53, 8.464, 24.854], [-0.209, 6.027, 23.245], [-0.238, 6.792, 21.328], [8.56, 3.177, 22.7], [1.539, 8.111, 17.45], [8.54, 5.037, 23.751], [8.479, 3.293, 18.946], [4.892, 8.084, 21.008], [6.781, 7.218, 24.981], [8.714, 2.468, 20.763], [6.773, 1.506, 22.407], [5.028, 2.071, 24.428], [2.284, 9.916, 12.749], [6.7, 9.235, 21.481], [8.532, 0.61, 16.354], [-0.211, 4.143, 22.286], [8.578, 10.405, 20.176], [3.271, 0.736, 24.26], [6.772, 0.735, 24.272], [5.028, 8.472, 24.847], [0.791, 10.206, 16.736], [0.753, 7.679, 19.289], [6.502, 9.307, 17.603], [5.295, 8.284, 15.289], [3.283, 9.658, 25.564], [6.673, 3.479, 15.293], [8.531, 2.067, 24.444], [-0.193, 0.895, 20.57], [3.143, 0.544, 16.883], [3.349, 0.617, 20.555], [3.291, 6.03, 23.244], [3.259, 6.796, 21.311], [1.53, 2.071, 24.426], [3.674, 4.325, 18.667], [1.519, 7.565, 23.047], [5.234, 2.698, 18.584], [3.317, 4.094, 22.239], [-0.121, 1.602, 22.465], [6.595, 0.596, 14.51], [1.539, 3.19, 22.66], [5.041, 5.044, 23.741], [7.362, 6.66, 17.212], [-0.23, 0.733, 24.271], [5.021, 7.564, 23.041], [3.28, 7.216, 24.984], [9.066, 5.202, 19.313], [-0.224, 9.653, 25.572], [5.054, 1.331, 17.033], [6.714, 0.623, 20.555], [6.77, 9.656, 25.572], [4.213, 7.764, 12.591], [1.54, 5.041, 23.742], [-0.219, 7.213, 24.99], [6.792, 4.082, 22.233], [6.796, 6.028, 23.243], [1.483, 2.698, 20.584], [6.609, 4.254, 18.854], [3.063, 5.692, 11.131], [5.03, 10.136, 23.712], [1.81, 3.22, 18.698], [1.749, 2.143, 16.704], [7.167, 6.206, 19.256], [8.592, 8.555, 21.248], [5.047, 3.135, 22.637], [1.527, 8.467, 24.852], [1.88, 7.196, 13.038], [6.697, 6.629, 21.218], [3.274, 9.28, 21.465], [8.534, 7.56, 23.046], [8.524, 10.131, 23.726], [1.455, 8.33, 21.098], [9.881, 2.683, 14.904], [7.582, 2.764, 13.894], [3.269, 1.525, 22.384], [5.083, 6.746, 19.149], [3.836, 10.479, 15.113], [8.974, 3.398, 17.009], [-0.152, 9.466, 21.64], [2.229, 8.299, 15.456], [6.533, 6.405, 15.52], [4.967, 5.569, 16.756], [9.932, 6.662, 19.743], [3.054, 6.782, 12.109], [-0.008, 6.966, 16.64], [0.875, 4.584, 17.508], [5.837, 2.461, 12.789], [8.599, 7.624, 19.51], [-0.405, 5.079, 16.124], [3.006, 9.462, 17.97], [6.439, 10.098, 16.02], [-0.166, 1.982, 18.673], [8.505, 5.42, 15.046], [-0.215, 1.42, 16.438], [3.264, 1.719, 18.727], [7.015, 1.746, 18.805], [3.432, 8.704, 14.036], [7.953, 8.518, 14.927], [1.508, 10.432, 20.096], [5.027, 10.146, 19.962]]}, "run_times": ["melt and quench of 2 cells with the learned potential PET-MAD, 64 runs (172 atoms): 2,895 to 4,950 s each on 4 vCPUs (AMD EPYC, Intel Xeon).", "r²SCAN relaxation, 128 runs (172 atoms): 465 to 4,455 s each on 16 vCPUs (AMD EPYC, Intel Xeon).", "HSE06 single point, 4 runs (172 atoms): 569 to 924 s each on 16 vCPUs (AMD EPYC)."]}